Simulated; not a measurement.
{"formula": "La6RhZn2", "space_group": "P-62m", "property": "relaxed structure and formation energy", "method": {"name": "r²SCAN", "program": "dft", "known_error": "On alloys and other crystals with few anions or none in our tests, it missed measured formation enthalpies by 0.05 eV per atom and volumes by 1.5% on average. Its competing phases and elements may have used any of our builds. Put on one zero, their energies agreed within 0.13 meV per atom in nine of ten, but about one magnetic run in fifty ended in another state."}, "notes": ["The hull is built from a list of measured and predicted phases of these elements, in the same method. Most of those were relaxed by a learned potential and then loosely by DFT, which in a few left the potential's cell as it was.", "In our tests the cohesive energies of 22 transition metals missed by 0.4 eV per atom on average, and a compound carries its elements' errors in proportion.", "The states at the Fermi level are averaged over about 0.1 eV.", "A label such as La1 counts that element's sites, in the structure's order.", "The formation energy is relative to double hcp La, fcc Rh and hcp Zn.", "Our list of phases has no other structure of this formula, so none was compared."], "caution": "Some of these results are doubtful; see the notes after them.", "structure": {"cell": {"a": 8.825, "c": 3.887}, "sites": [["La", "3f", 0.4103, 0, 0], ["La", "3g", 0.7568, 0, 0.5], ["Rh", "1a", 0, 0, 0], ["Zn", "2d", "1/3", "2/3", 0.5]], "relaxed_in": "r²SCAN", "before_relaxation": {"source": "a calculated one from the Alexandria database", "space_group": "P-62m", "cell": {"a": 8.892, "c": 3.834}, "sites": [["La", "3f", 0.4085, 0, 0], ["La", "3g", 0.7539, 0, 0.5], ["Rh", "1a", 0, 0, 0], ["Zn", "2d", "1/3", "2/3", 0.5]]}}, "values": {"formation_energy_eV_per_atom": -0.323, "energy_above_hull_meV_per_atom": 47, "cohesive_energy_eV_per_atom": 3.88, "band_gap_eV": 0.0, "states_at_fermi_level_per_eV_per_atom": 1.04, "unenhanced_sommerfeld_coefficient_mJ_per_K2_per_mol_of_atoms": 2.46, "density_g_per_cm3": 6.76, "volume_Å3_per_atom": 29.13, "magnetic_order": "ferromagnetic", "kind_of_order_is_decided_in_this_method": false, "net_moment_μB_per_formula_unit": 0.34, "dimensions_of_bonding": 3, "is_polar": false, "nearest_neighbours_Å": {"La–Rh": 2.9, "La–Zn": 3.3}, "neighbours": {"La1": "4 Zn at 3.30 Å, 1 Rh at 3.62 Å and 8 La (2 at 3.62, 4 at 3.70 and 2 at 3.89 Å)", "La2": "2 Rh at 2.90 Å (84° apart), 2 Zn at 3.41 Å and 10 La at 3.62 to 3.89 Å", "Rh": "9 La (6 at 2.90 and 3 at 3.62 Å)", "Zn": "9 La (6 at 3.30 and 3 at 3.41 Å)"}, "shortest_distances_of_other_pairs_Å": {"Rh–Rh": 3.89, "Zn–Zn": 3.89}, "lowest_mixture_of_other_formulas": [{"formula": "La2Zn", "space_group": "I4/mmm", "share_of_atoms": 0.556, "formation_energy_eV_per_atom": -0.242, "structure_is_by_analogy": true}, {"formula": "La7Rh3", "space_group": "P6_3mc", "share_of_atoms": 0.37, "formation_energy_eV_per_atom": -0.572, "structure_is_from": "the Materials Project"}, {"formula": "LaZn", "space_group": "Pm-3m", "share_of_atoms": 0.074, "formation_energy_eV_per_atom": -0.329, "structure_is_from": "the Materials Project"}], "energy_above_that_mixture_meV_per_atom": 47}, "notes_on_the_results": {"notes": ["DFT reaches this structure both by itself and after a learned potential has taken the relaxation's first steps. No distortion of lower symmetry was looked for, except any that an order of spins or orbitals brings, so the crystal may be unstable against one.", "The magnetic order is undecided, since the lowest states are too close to rank with confidence. DFT often gives a metal weak moments that the real one lacks, so this one's may not be real."]}, "run_times": {"relaxation_and_ground_state": ["The learned potential PET-MAD, first guess at the structure, which DFT may not use (9 atoms): 11 s on 4 vCPUs (AMD EPYC).", "r²SCAN single point, 16 runs (9 atoms): from 14 s (144 k-points, light settings) to 73 s (54 k-points, spin-polarised) on 4 vCPUs (AMD EPYC), summing to 14 min.", "r²SCAN single point, 9 runs (spin-polarised): from 22 s (18 atoms, 80 k-points, light settings) to 1.7 min (9 atoms, 468 k-points) on 16 vCPUs (AMD EPYC), summing to 8.2 min.", "r²SCAN relaxation, 3 runs (9 atoms): from 8 s (225 k-points, 5 steps) to 60 s (250 k-points, spin-polarised, 5 steps) on 16 vCPUs (AMD EPYC), summing to 87 s.", "r²SCAN relaxation (9 atoms, 63 k-points, spin-polarised, 5 steps): 1.9 min on 4 vCPUs (AMD EPYC).", "r²SCAN single point with band energies (9 atoms, 468 k-points, bands at 209 k-points, spin-polarised): 2.5 min on 16 vCPUs (AMD EPYC).", "Together these used 4.3 vCPU-hours."]}}